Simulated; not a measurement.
{"formula": "CrPd4Pt3", "space_group": "Immm", "property": "electric field gradients and quadrupole couplings", "method": {"name": "r²SCAN", "program": "our DFT code", "known_error": "These runs use our DFT code's usual PAW data, as the ground state did."}, "notes": ["The gradients are for atoms at rest. Vzz is the tensor's principal value of largest size. A coupling is the size of eQVzz/h, for the isotope's tabulated quadrupole moment Q (Stone, IAEA, INDC(NDS)-0833, 2021). A site's number counts its element's sites in the structure's order.", "Spin–orbit coupling is left out, which can move the gradients at and beside Pt. In our tests it moved some heavy elements' by next to nothing, and Bi's in Bi₂Se₃ by over half.", "The gradients are those of the magnetic state, whose order, uneven filling of the orbitals or slight distortion can give a site a gradient or an asymmetry that the structure's symmetry forbids. Where it makes a site's atoms differ, the largest is given. An NQR line leaves out the hyperfine field of that order, which would split it.", "The remaining notes are on the crystal's structure and ground state.", "r²SCAN can give a metal moments that are too large, or that the real one lacks, and can choose the wrong order."], "caution": "Some of these results are doubtful; see the notes after them.", "values": {"sites": {"Cr": {"Vzz_1e21_V_per_m2": null}, "Pd1": {"Vzz_1e21_V_per_m2": 0.68, "asymmetry": 0.63, "isotope": "105Pd", "quadrupole_coupling_size_MHz": 10.8, "highest_NQR_line_MHz": 3.04}, "Pd2": {"Vzz_1e21_V_per_m2": 1.35, "asymmetry": 0.51, "isotope": "105Pd", "quadrupole_coupling_size_MHz": 21.5, "highest_NQR_line_MHz": 6.17}, "Pt1": {"Vzz_1e21_V_per_m2": -3.54, "asymmetry": 0.89, "Vzz_axis": "along c"}, "Pt2": {"Vzz_1e21_V_per_m2": -1.24, "asymmetry": 0.5, "Vzz_axis": "along a"}}}, "structure": {"cell": {"a": 3.882, "b": 3.912, "c": 15.674}, "sites": [["Cr", "2a", 0, 0, 0], ["Pd", "4i", 0, 0, 0.2518], ["Pd", "4j", 0.5, 0, 0.1235], ["Pt", "2c", 0.5, 0.5, 0], ["Pt", "4j", 0.5, 0, 0.3794]], "relaxed_in": "r²SCAN", "starting_structure": "a guess, made by putting other elements into another crystal's structure, and relaxing or resizing it with learned potentials"}, "ground_state": {"method": "r²SCAN", "program": "our DFT code", "energy_above_hull_meV_per_atom": 0, "magnetic_order": "antiferromagnetic"}, "notes_on_the_results": {"notes": ["In 10²¹ V/m², Vzz comes out as −0.65 (asymmetry 0.30) at Cr. That isn't given as a value, since it changes much with the k-points.", "At Pt1, a coarser mesh of k-points changes the gradient by 7%.", "At Pt2, a coarser mesh of k-points changes the gradient by 12%.", "By Löwdin's projections in our DFT code, Pt1's d orbitals hold 8.95 electrons, and dxy + dx²−y² − (dxz + dyz)/2 − dz² is +0.09, with z along the axis of Vzz; Pt2's d orbitals hold 8.97 electrons, and dxy + dx²−y² − (dxz + dyz)/2 − dz² is +0.06, with z along the axis of Vzz. These counts move charge from anions to cations, so they compare only between sites with like neighbours, and to about 0.03 electron. A positive imbalance makes Vzz more positive, but uneven p orbitals, which aren't counted, often outweigh it.", "The gradient at Pd1, Pd2, Pt1 and Pt2 is what is left of large parts that cancel. In our repeats of gradients over 0.3 × 10²¹ V/m² that passed our other checks, our DFT code's and VASP's sizes differed by over a quarter at 3 of 36 sites of Pd.", "At Pd1 and Pd2, a coarser mesh of k-points may change the gradient by up to a quarter, or by 0.04 × 10²¹ V/m² where it is small.", "We haven't compared a gradient at Pt1 and Pt2 with measurement, so the known error doesn't cover it.", "Where the asymmetry is near 1, Vzz's sign and axis say little."]}, "run_times": {"this_property": ["Our DFT code, r²SCAN single point with electric field gradients, 3 runs (16 atoms, 768 k-points, spin-polarised): 2.5 to 5.8 min each on 16 vCPUs (Intel Xeon), summing to 11 min.", "Our DFT code, r²SCAN search for the lowest filling of the orbitals with electric field gradients (16 atoms, 768 k-points, spin-polarised): 8.1 min on 16 vCPUs (Intel Xeon).", "Our DFT code, r²SCAN single point with electric field gradients on a coarser k-mesh as a check (16 atoms, 400 k-points, spin-polarised): 3.0 min on 16 vCPUs (Intel Xeon).", "Our DFT code, r²SCAN single point (16 atoms, 400 k-points, spin-polarised): 2.0 min on 16 vCPUs (AMD EPYC).", "Together these used 6.5 vCPU-hours."]}}